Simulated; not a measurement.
{"material": "amorphous Y₂O₃", "defect": "Mo in place of Y", "method": "These results are calculated by density functional theory, in the hybrid HSE06 unless a key names another functional. The film is modelled by 6 periodic cells, with no surface, which were chosen from 12 for a low energy and a wide gap. First the learned potential PET-MAD-S 1.6 quenched them from the melt at about 600 K/ps, with springs to keep hot anions from pairing. r²SCAN then aged each by keeping whichever of over 100 local disturbances lowered it, and r²SCAN+rVV10 relaxed it to zero stress. Plain r²SCAN then relaxed its atoms once more. Each site is a random Y atom of a cell. The film only relaxes about the defect, and isn't melted or annealed with it, so an impurity that was there during growth may be bonded otherwise. Our plane-wave PAW DFT code relaxed each charge at fixed volume and spin, first in r²SCAN (500 eV) from distorted starts and from the neighbouring charges' structures, and then in HSE06 (450 eV) from the best of those, at the k-point (¼, ¼, ¼), with Γ too for the band edges. Spin–orbit coupling and zero-point motion are left out. Charged cells have Kumagai and Oba's correction, and vertical levels that of Gake et al., both in our own code, with the film's dielectric constants from perturbation theory in r²SCAN, at Γ in one to three of its cells.", "known_error": "In our tests, mostly on vacancies, H and main-group guests in oxides and nitrides, a site's thermodynamic level in HSE06 moved by 0.05 eV in VASP at the same structures (root mean square), by 0.2 in a cell four times as large, and by 0.2 with 60% more starts, which moved a mean of six sites by 0.1. Most hardly moved, and a few by 1 eV or more. Those starts moved HSE06's vertical levels by 0.4 eV, and formation energies in both HSE06 and r²SCAN by 0.2, apart from two sites in Si₃N₄. Where we compared them, HSE06's gaps of such cells lay from about 1.5 eV under measured ones (SiO₂ and AlN) to about 1 over (Nb₂O₅), so whether a level near an edge is in a real film's gap isn't settled.", "check_against_measurements": "In HSE06, eleven vertical levels in amorphous oxides were 0.9 eV from measured absorption, photoemission and detrapping energies (root mean square), which misses our bar of 0.6, though an absorption also has the attraction that these leave out. The error in a change was 1.2 eV, against 2.1 for predicting none. HSE06's thermodynamic levels in two silicate glasses failed against redox potentials in melts: under 80% of pairs were in order, and changes were worse than predicting none. A melt compensates each charge and these cells don't, and the errors follow the defect's charge, by about 1 eV for each unit.", "definitions": "A level is the Fermi level at which two relaxed charges are equal in energy, whatever barrier lies between them. A vertical level keeps the atoms of its first charge, and has no attraction between electron and hole. Each method's edges are its own highest filled and lowest empty levels of the same cell with nothing added. They can be tail states, and they and the film's own traps can lie on the miscoordinated atoms that a fast quench leaves. U is the level at which a charge gains an electron less that at which it loses one. It is given only at sites where every carrier is on or beside the defect, and the spin on the Mo changes in both steps with no bond between anions made or broken, so its mean needn't be the difference of the mean levels. A carrier counts as spread if under about half of it lies in a sphere of 15 atoms' volume. So small a cell can't hold a shallow, hydrogen-like state. A state with no unpaired electron is spin-restricted. Each method has its own state of each charge, which is the lowest that it found, except that one with a spread carrier has to be 0.7 eV lower to count, and one with a carrier trapped elsewhere 0.5 eV. Charges that weren't tried can be lower, as the film itself can trap further carriers. A bond is any contact within 0.45 Å of the covalent radii's sum that no third atom bridges at over 80°. Formation energies have the Fermi level at the method's own valence edge, and exchange atoms with bcc Mo and hcp Y. They leave out what the glass itself gained, where undoing the defect shows a gain. If the Mo held all the change, its formal valence would be the charge plus 3. An atom's spin or share is that in its Voronoi cell.", "charges_tried": ["+3", "+2", "+1", "0", "−1"], "site": "3 of 6", "place_angstrom": [6.23, 4.71, 11.03], "bonds_of_the_Y_that_was_there_in_r2scan": "O at 2.26, O at 2.27, O at 2.28, O at 2.37, O at 2.43, O at 2.49, O at 2.55 Å", "the_host_cells_atoms_by_number_of_bonds_in_r2scan": {"O": {"3": 8, "4": 50, "5": 5}, "Y": {"5": 8, "6": 29, "7": 5}}, "structure_before_relaxing_made_from_the_r2scan_host": {"lattice_angstrom": [[11.461, 0.265, 0.094], [0.265, 11.883, 0.125], [0.094, 0.125, 11.383]], "positions_angstrom": {"O1": [6.71, 1.31, 3.44], "O2": [4.58, 6.41, 10.09], "O3": [4.72, 5.18, 1.33], "O4": [3.62, 2.58, 8.12], "O5": [1.41, 2.02, 0.9], "O6": [9.84, 6.15, 3.15], "O7": [6.94, 0.76, 10.71], "O8": [3.59, 11.79, 5.67], "O9": [6.37, 10.37, 5.08], "O10": [2.15, 11.18, 8.25], "O11": [0.48, 10.54, 5.51], "O12": [2.15, 4.86, 11.24], "O13": [4.15, 1.92, 2.2], "O14": [1.6, 4.61, 2.91], "O15": [4.21, 11.12, 2.87], "O16": [2.88, 2.6, 5.21], "O17": [5.67, 2.54, 5.7], "O18": [8.7, 9.06, 3.64], "O19": [7.42, 6.36, 9.62], "O20": [11.04, 9.71, 8.73], "O21": [11.28, 8.02, 6.42], "O22": [7.31, 3.06, 0.83], "O23": [10.63, 5.05, 0.71], "O24": [3.86, 7.91, 2.62], "O25": [1.41, 9.98, 10.68], "O26": [9.98, 2.4, 0.68], "O27": [8.78, 3.75, 6.61], "O28": [8.49, 0.6, 5.7], "O29": [8.32, 6.71, 6.5], "O30": [1.1, 4.23, 8.65], "O31": [-0.27, 1.74, 9.38], "O32": [0.36, 8.18, 3.08], "O33": [2.91, 9.12, 5.62], "O34": [4.68, 5.31, 4.42], "O35": [1.42, 7.47, 0.61], "O36": [7.16, 11.08, 1.8], "O37": [1.02, 0.93, 3.74], "O38": [6.87, 3.22, 9.31], "O39": [7.2, 8.75, 0.53], "O40": [5.21, 5.1, 7.82], "O41": [10.17, 2.69, 3.69], "O42": [10.24, 11.42, 3.48], "O43": [10.7, 6.84, 9.01], "O44": [4.76, 9.11, 8.6], "O45": [5.89, 11.78, 7.91], "O46": [9.0, 0.25, 9.08], "O47": [8.81, 9.64, 6.3], "O48": [10.35, 11.24, 0.39], "O49": [10.15, 7.96, 0.41], "O50": [6.57, 7.58, 3.22], "O51": [7.8, 4.4, 3.88], "O52": [0.31, 1.78, 6.39], "O53": [4.58, 9.03, 11.45], "O54": [4.51, 3.21, 10.85], "O55": [9.44, 4.22, 9.52], "O56": [1.48, 11.01, 1.97], "O57": [2.05, 7.65, 8.48], "O58": [11.37, 4.82, 5.98], "O59": [4.24, 12.1, 10.81], "O60": [2.87, 5.96, 6.44], "O61": [7.75, 5.72, 1.06], "O62": [5.25, 7.91, 6.1], "O63": [7.92, 9.5, 9.15], "Y64": [11.04, 1.03, 2.0], "Y65": [9.46, 8.31, 7.87], "Y66": [5.46, 9.4, 2.04], "Y67": [8.03, 11.24, 3.84], "Y68": [7.23, 8.31, 5.23], "Y69": [8.01, 11.31, 7.62], "Y70": [7.66, 2.53, 5.04], "Y71": [4.81, 10.2, 6.58], "Y72": [10.77, 3.45, 7.81], "Y73": [10.59, 9.27, 4.7], "Y74": [9.08, 3.98, 2.0], "Y75": [9.42, 5.37, 5.15], "Y76": [1.3, 9.39, 7.14], "Y77": [3.5, 6.97, 0.63], "Y78": [10.61, 0.78, 5.13], "Y79": [6.14, 5.49, 2.93], "Y80": [0.55, 7.94, 10.06], "Y81": [7.42, 4.87, 7.98], "Y82": [0.34, 3.37, 10.84], "Y83": [11.73, 9.68, 1.36], "Y84": [3.05, 3.69, 1.46], "Y85": [4.22, 4.07, 6.13], "Y86": [2.85, 0.4, 1.17], "Y87": [11.43, 11.69, 9.73], "Y88": [4.18, 7.09, 7.9], "Y89": [8.35, 10.78, 11.15], "Y90": [3.31, 4.37, 9.44], "Y91": [0.86, 6.01, 7.26], "Y92": [8.53, 7.68, 1.98], "Y93": [2.33, 1.22, 7.0], "Y94": [0.31, 6.13, 2.0], "Y95": [6.3, 8.26, 10.08], "Y96": [3.45, 10.3, 9.93], "Y97": [6.14, 1.29, 1.32], "Y98": [5.28, 1.55, 9.31], "Y99": [0.92, 3.1, 4.39], "Y100": [3.65, 7.23, 4.65], "Y101": [4.55, 1.22, 4.29], "Y102": [9.39, 6.13, 10.63], "Y103": [8.68, 2.21, 10.31], "Y104": [2.3, 10.75, 4.1], "Mo105": [6.23, 4.71, 11.03]}}, "gap_in_hse06_ev": 5.29, "gap_in_r2scan_ev": 4.3, "levels": [{"charges": "+3/+2", "above_valence_edge_in_hse06_ev": 1.92, "below_conduction_edge_in_hse06_ev": 3.37, "above_valence_edge_in_r2scan_ev": 1.3}, {"charges": "+2/+1", "above_valence_edge_in_hse06_ev": 2.69, "below_conduction_edge_in_hse06_ev": 2.6, "above_valence_edge_in_r2scan_ev": 1.98}, {"charges": "+1/0", "above_valence_edge_in_hse06_ev": 2.89, "below_conduction_edge_in_hse06_ev": 2.4, "above_valence_edge_in_r2scan_ev": 2.18}, {"charges": "0/−1", "above_valence_edge_in_hse06_ev": 4.5, "below_conduction_edge_in_hse06_ev": 0.79, "above_valence_edge_in_r2scan_ev": 3.68}], "vertical_levels": [{"from_charge": "+3", "to_charge": "+2", "above_valence_edge_in_hse06_ev": 3.16, "below_conduction_edge_in_hse06_ev": 2.13}, {"from_charge": "+2", "to_charge": "+3", "above_valence_edge_in_hse06_ev": 0.78, "below_conduction_edge_in_hse06_ev": 4.51}, {"from_charge": "+2", "to_charge": "+1", "above_valence_edge_in_hse06_ev": 3.95, "below_conduction_edge_in_hse06_ev": 1.34}, {"from_charge": "+1", "to_charge": "+2", "above_valence_edge_in_hse06_ev": 1.45, "below_conduction_edge_in_hse06_ev": 3.84}, {"from_charge": "+1", "to_charge": "0", "above_valence_edge_in_hse06_ev": 4.37, "below_conduction_edge_in_hse06_ev": 0.92}, {"from_charge": "0", "to_charge": "+1", "above_valence_edge_in_hse06_ev": 1.61, "below_conduction_edge_in_hse06_ev": 3.69}, {"from_charge": "0", "to_charge": "−1", "above_valence_edge_in_hse06_ev": 5.43, "below_conduction_edge_in_hse06_ev": -0.13, "notes_on_hse06": ["Here it lies within the conduction band."]}, {"from_charge": "−1", "to_charge": "0", "above_valence_edge_in_hse06_ev": 3.43, "below_conduction_edge_in_hse06_ev": 1.86}], "u_by_charge_in_hse06_ev": {"+2": 0.77, "+1": 0.2, "0": 1.61}, "states_in_hse06": [{"charge": "+3", "unpaired_electrons": 0, "lowest_of_the_charges_tried_at_fermi_levels": "below 1.92 eV", "formation_energy_in_r2scan_ev": 0.18, "correction_included_in_hse06_ev": 0.94, "bonds_of_the_added_Mo": "O at 1.79, O at 1.88, O at 1.90, O at 1.95, O at 1.96, O at 2.11 Å", "unpaired_electrons_tried_in_either_method": [0], "starts": {"HSE06": 1, "r²SCAN": 8}, "largest_force_ev_per_angstrom": 0.019, "relaxed_positions_of_atoms_that_moved_over_0.15_angstrom": {"O2": [5.1, 6.18, 10.34], "O4": [3.66, 2.42, 8.29], "O6": [9.61, 6.06, 3.02], "O7": [6.99, 1.17, 10.66], "O9": [6.31, 10.38, 4.92], "O12": [2.27, 4.66, 11.1], "O19": [7.9, 6.92, 9.09], "O22": [6.86, 3.72, 1.29], "O23": [10.55, 4.85, 0.72], "O24": [3.8, 8.13, 2.62], "O26": [9.45, 2.14, 0.87], "O27": [8.69, 3.86, 6.76], "O29": [8.27, 6.72, 6.31], "O30": [1.27, 4.17, 8.52], "O32": [0.12, 8.1, 3.01], "O36": [7.09, 11.34, 1.75], "O38": [7.19, 4.28, 9.91], "O39": [7.3, 9.01, 0.58], "O49": [10.2, 7.7, 0.39], "O54": [4.94, 3.42, 10.86], "O55": [9.82, 4.13, 9.59], "O61": [7.27, 6.06, 0.52], "O63": [7.98, 9.73, 9.26], "Y66": [5.5, 9.55, 2.05], "Y70": [7.59, 2.55, 5.2], "Y74": [9.13, 3.87, 2.17], "Y77": [3.57, 7.1, 0.76], "Y81": [7.34, 5.28, 7.8], "Y82": [0.44, 3.42, 10.71], "Y85": [4.16, 4.15, 6.01], "Y89": [8.37, 11.0, 11.17], "Y90": [3.4, 4.28, 9.32], "Y94": [0.15, 6.11, 1.93], "Y95": [6.53, 8.36, 10.13], "Y97": [6.19, 1.56, 1.35], "Y98": [5.21, 1.26, 9.33], "Y103": [8.95, 2.22, 10.2], "Mo105": [6.12, 4.87, 11.21]}}, {"charge": "+2", "unpaired_electrons": 1, "carriers": "on or beside the defect", "lowest_of_the_charges_tried_at_fermi_levels": "above 1.92 eV and below 2.69 eV", "formation_energy_in_r2scan_ev": 1.48, "correction_included_in_hse06_ev": 0.4, "bonds_of_the_added_Mo": "O at 1.78, O at 1.99, O at 2.00, O at 2.04, O at 2.07, O at 2.11 Å", "atoms_with_most_spin": [{"atom": "Mo105", "spin": 0.78}], "unpaired_electrons_tried_in_either_method": [1], "starts": {"HSE06": 2, "r²SCAN": 12}, "largest_force_ev_per_angstrom": 0.021, "relaxed_positions_of_atoms_that_moved_over_0.15_angstrom": {"O2": [4.94, 6.25, 10.25], "O6": [9.65, 6.06, 3.02], "O7": [6.97, 1.16, 10.68], "O12": [2.2, 4.75, 11.14], "O19": [7.9, 6.92, 9.1], "O22": [6.91, 3.71, 1.32], "O23": [10.55, 4.9, 0.7], "O26": [9.56, 2.23, 0.81], "O29": [8.3, 6.71, 6.34], "O32": [0.12, 8.12, 3.02], "O36": [7.06, 11.35, 1.75], "O38": [7.03, 4.12, 9.9], "O39": [7.27, 9.01, 0.61], "O49": [10.2, 7.76, 0.41], "O54": [4.74, 3.28, 10.88], "O55": [9.66, 4.19, 9.51], "O61": [7.28, 6.12, 0.48], "O63": [7.95, 9.72, 9.27], "Y70": [7.59, 2.55, 5.18], "Y74": [9.12, 3.91, 2.16], "Y81": [7.42, 5.22, 7.87], "Y89": [8.32, 11.0, 11.18], "Y90": [3.45, 4.31, 9.42], "Y94": [0.17, 6.13, 1.93], "Y95": [6.5, 8.3, 10.18], "Y97": [6.14, 1.58, 1.34], "Y98": [5.16, 1.34, 9.37], "Y103": [8.89, 2.24, 10.2], "Mo105": [6.11, 4.85, 11.24]}}, {"charge": "+1", "unpaired_electrons": 2, "carriers": "on or beside the defect", "lowest_of_the_charges_tried_at_fermi_levels": "above 2.69 eV and below 2.89 eV", "formation_energy_in_r2scan_ev": 3.46, "correction_included_in_hse06_ev": 0.11, "bonds_of_the_added_Mo": "O at 1.93, O at 2.01, O at 2.07, O at 2.08, O at 2.08, O at 2.27 Å", "atoms_with_most_spin": [{"atom": "Mo105", "spin": 1.57}], "unpaired_electrons_tried_in_either_method": [0, 2], "starts": {"HSE06": 2, "r²SCAN": 12}, "largest_force_ev_per_angstrom": 0.022, "relaxed_positions_of_atoms_that_moved_over_0.15_angstrom": {"O2": [4.84, 6.35, 10.14], "O6": [9.66, 6.06, 3.05], "O7": [6.97, 1.13, 10.71], "O12": [2.2, 4.71, 11.14], "O19": [7.89, 6.92, 9.11], "O22": [7.01, 3.63, 1.33], "O23": [10.56, 4.91, 0.73], "O26": [9.67, 2.24, 0.76], "O27": [8.72, 3.83, 6.76], "O29": [8.31, 6.73, 6.35], "O30": [1.26, 4.2, 8.53], "O32": [0.14, 8.12, 3.02], "O36": [7.08, 11.34, 1.77], "O38": [7.25, 4.08, 9.86], "O39": [7.25, 9.0, 0.61], "O49": [10.19, 7.76, 0.4], "O54": [4.78, 3.29, 10.87], "O55": [9.87, 4.17, 9.58], "O61": [7.31, 6.11, 0.53], "O63": [7.94, 9.72, 9.28], "Y70": [7.59, 2.55, 5.2], "Y74": [9.15, 3.89, 2.15], "Y81": [7.36, 5.19, 7.91], "Y89": [8.32, 11.0, 11.19], "Y90": [3.47, 4.33, 9.42], "Y95": [6.48, 8.3, 10.18], "Y97": [6.15, 1.59, 1.36], "Y98": [5.17, 1.36, 9.38], "Y103": [8.84, 2.31, 10.2], "Mo105": [6.12, 4.84, 11.24]}}, {"charge": "0", "unpaired_electrons": 3, "carriers": "on or beside the defect", "lowest_of_the_charges_tried_at_fermi_levels": "above 2.89 eV and below 4.50 eV", "formation_energy_in_r2scan_ev": 5.64, "bonds_of_the_added_Mo": "O at 2.06, O at 2.07, O at 2.09, O at 2.20, O at 2.40, O at 2.45 Å", "atoms_with_most_spin": [{"atom": "Mo105", "spin": 2.42}, {"atom": "O22", "spin": 0.1, "from_the_added_atom_angstrom": 2.1, "bonds": "Mo at 2.06, Y at 2.19, Y at 2.35, Y at 2.51 Å"}], "unpaired_electrons_tried_in_either_method": [1, 3], "starts": {"HSE06": 2, "r²SCAN": 12}, "largest_force_ev_per_angstrom": 0.015, "relaxed_positions_of_atoms_that_moved_over_0.15_angstrom": {"O2": [4.78, 6.25, 10.1], "O19": [7.83, 6.8, 9.18], "O24": [3.96, 7.74, 2.56], "O29": [8.37, 6.74, 6.35], "O38": [6.82, 3.33, 9.46], "O61": [7.69, 5.72, 0.9], "Mo105": [6.12, 4.5, 11.19]}}, {"charge": "−1", "unpaired_electrons": 2, "carriers": "on or beside the defect", "lowest_of_the_charges_tried_at_fermi_levels": "above 4.50 eV", "formation_energy_in_r2scan_ev": 9.32, "correction_included_in_hse06_ev": 0.07, "bonds_of_the_added_Mo": "O at 2.04, O at 2.13, O at 2.14, O at 2.28, O at 2.44 Å", "atoms_with_most_spin": [{"atom": "Mo105", "spin": 1.67}, {"atom": "O22", "spin": 0.11, "from_the_added_atom_angstrom": 2.0, "bonds": "Mo at 2.04, Y at 2.18, Y at 2.33, Y at 2.41 Å"}], "other_minima": [{"uncorrected_energy_over_this_in_hse06_ev": 0.07, "unpaired_electrons": 4}], "unpaired_electrons_tried_in_either_method": [0, 2, 4], "starts": {"HSE06": 2, "r²SCAN": 13}, "largest_force_ev_per_angstrom": 0.024, "relaxed_positions_of_atoms_that_moved_over_0.15_angstrom": {"O19": [7.85, 6.88, 9.11], "O29": [8.43, 6.83, 6.28], "O63": [7.9, 9.67, 9.21], "Y81": [7.36, 4.86, 8.23], "Y90": [3.48, 4.33, 9.46], "Mo105": [6.21, 4.41, 11.25]}}]}